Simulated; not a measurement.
{"property": "adsorption energy", "adsorbate": "aniline", "adsorbate_name": "aniline", "adsorbate_formula": "C6H7N", "surface": "bare MgO(100)", "series": ["Adsorption of aniline on bare oxides, changing the oxide"], "definition": "The energy of the slab with one adsorbate, less those of the relaxed clean slab and the free adsorbate, so that a negative one means binding. It has no zero-point, thermal or spin–orbit term.", "method": "Plane-wave PAW DFT, with a dipole correction and Gaussian smearing of 0.01 eV, extrapolated to none. r²SCAN+rVV10 relaxed the slabs at a cutoff of 570 eV with the Γ point. rev-vdW-DF2, RPBE-D3, HSE06-D3 and ωB97M-V are self-consistent single points on those structures, at 510 eV (570 for ωB97M-V). D3 is the dftd3 library's, with zero damping for RPBE and Becke–Johnson damping for HSE06. The free adsorbate is in a box, at Γ, relaxed from a conformer that the learned potential OrbMol chose. The DFT code's cutoffs are the middle of a smooth edge, and its single points have its search for lower electronic states. The slab's runs have no spin, and that with the adsorbate was tested for a magnetic state.", "slab": "The slab was cut from the bulk crystal, with 3 planes, of which the lowest is held. Its back is bare and relaxed. Its cell has 48 Mg and 48 O, and one adsorbate on one side, which is 0.71 per nm².", "search": "The learned potential PET-MAD with D3 and another learned potential proposed poses from 240 starts and 64 further moves. DFT took a few steps in 10 trials, and went on to relax 4. The search was for the whole molecule, and didn't look for its reactions, whose products may lie much lower. Starts were put in contact, so a barrier may lie between the gas and a structure here.", "known_errors": "Against 25 measured energies of small molecules on bare MgO, TiO₂ and ZnO, r²SCAN+rVV10 passed our check. It missed them by 0.12 eV on average (20% of their mean), always binding too strongly, and changes between like cases by 0.08 eV (23%). The other methods' errors in the energies were 9% in rev-vdW-DF2, 17% in RPBE-D3, 24% in HSE06-D3 and 19% in ωB97M-V. In 76 adsorptions of molecules on silicon and, less often, its oxide and nitride, mostly weak ones, the mean differences from our values corrected to CCSD(T) were 8% (0.05 eV) for r²SCAN+rVV10, 10% for rev-vdW-DF2, 12% for ωB97M-V, 15% for RPBE-D3 and 17% for HSE06-D3. In 70 random cases, two searches that were at least as thorough as this one differed by over 0.05 eV in five (by up to 1.2 eV, or about 50%), and in a sixth only one of them found a minimum with the molecule whole. So a lower structure is missed in a few per cent or more. In 25 cases, 1.3 to 2 times the area moved the energy by 0.02 eV on average (1%), and 0.19 at most. In 27 cases on nine crystalline faces, a slab half as thick again moved it by 0.01 eV on average (1%) and 0.08 at most, but on rutile TiO₂(110) the thickness moved it by up to 0.3 eV (12%).", "adsorption_energy_eV": {"r²SCAN+rVV10": -0.95, "rev-vdW-DF2": -0.76, "RPBE-D3": -1.02, "HSE06-D3": -1.18, "ωB97M-V": -1.01}, "agreement": "The 5 functionals agree on the sign. They span 0.42 eV, or 44% of r²SCAN+rVV10's value.", "log10_of_the_desorption_rate_per_s": {"about": "Only an estimate, which takes the binding energy for the barrier. Its prefactor of 1e16 per second is assumed, and could be off by two or three powers of ten. Each 0.1 eV of error in the energy is about another, and r²SCAN+rVV10 mostly binds too strongly, so the true rate is probably higher, and may lie outside the range. A reaction may come first.", "150 °C": {"r²SCAN+rVV10": 5, "range_over_the_functionals": [2, 7]}, "300 °C": {"r²SCAN+rVV10": 8, "range_over_the_functionals": [6, 9]}}, "in_r²SCAN+rVV10": {"geometry": {"about": "A bond here is a distance within 0.4 Å of the sum of two covalent radii, or 0.3 Å with H.", "binding": "Its N is bonded to 1 Mg of the surface.", "bonds_to_the_surface": {"adsorbate N (which had bonds to 1 C and 2 H) to surface Mg (which had bonds to 5 O)": {"ang": [2.34], "bond_index_ICOBI": [0.09]}}, "height_of_its_lowest_N_over_the_outermost_Mg_and_O_ang": 2.41, "its_most_changed_bonds_free_and_adsorbed_ang": {"C–N": [[1.39, 1.402]]}, "angles_free_and_adsorbed_deg": {"at its bonded N": [[112.3, 115.4, 115.4], [111.4, 114.3, 114.5]]}, "largest_move_in_the_slab_but_for_H_ang": {"Mg": 0.08}, "shortest_distance_to_its_periodic_images_ang": 6.58}, "parts_of_the_energy_eV": {"straining_the_slab": 0.07, "straining_the_adsorbate": 0.02, "joining_the_two_in_those_shapes": -1.04}, "rVV10's_term_within_the_whole_eV": -0.39, "bader_charges_e": {"net_on_the_adsorbate's_atoms": -0.04, "at_its_closest_bonds_before_and_after": {"adsorbate N (which had bonds to 1 C and 2 H)": [-1.15, -1.2], "surface Mg (which had bonds to 5 O)": [1.74, 1.75]}}, "dipole_of_the_free_adsorbate_debye": 1.7, "shift_of_the_vacuum_level_on_adsorption_eV": -0.36, "structure": {"about": "In Å, from the slab's nearest atom, with z along the outward normal.", "cell_ang": [[11.866, 0.0, 0.0], [0.0, 11.866, 0.0], [0.0, 0.0, 25.0]], "adsorbate": ["N -0.01 -0.02 2.34", "C 1.03 -0.86 2.77", "C 2.33 -0.36 2.89", "C 3.39 -1.22 3.11", "C 3.17 -2.60 3.23", "C 1.87 -3.09 3.16", "C 0.81 -2.23 2.94", "H -0.93 -0.36 2.56", "H 0.10 0.95 2.60", "H 2.50 0.71 2.77", "H 4.39 -0.83 3.18", "H 4.01 -3.27 3.39", "H 1.69 -4.15 3.26", "H -0.21 -2.62 2.86"], "nearest_atoms_of_the_slab": ["Mg 0.00 0.00 0.00", "O -1.50 -1.49 -0.03", "O 1.49 -1.49 -0.10", "Mg 2.96 -0.01 -0.08", "Mg 0.01 -2.96 -0.09", "O 1.49 1.50 -0.04", "O -1.50 1.50 -0.04", "O 4.46 -1.48 -0.06", "Mg 2.96 -2.96 -0.07", "O 1.48 -4.46 -0.05", "Mg -2.98 0.00 -0.10", "Mg 0.00 2.97 -0.10", "O 4.45 1.48 -0.04", "O 4.45 -4.45 -0.04", "O -1.49 -4.45 -0.04", "Mg 2.96 2.97 -0.09", "Mg 5.93 0.00 -0.10"]}}, "orbital_levels_from_the_vacuum_eV": {"about": "A thin slab's edges differ from a thick crystal's, and may be those of either face. An empty level within 1.2 eV of the vacuum is left out.", "r²SCAN+rVV10": {"clean_slab_over_the_whole_zone": {"highest_filled": -5.45, "lowest_empty": -1.36}, "free_adsorbate": {"highest_filled": -5.13}, "with_the_adsorbate_on_the_mesh": {"highest_filled": -5.09, "lowest_empty": -1.26, "shares_of_those_on_the_adsorbate": [0.0, 0.95]}}, "HSE06": {"clean_slab_over_the_whole_zone": {"highest_filled": -6.1, "lowest_empty": -1.22}, "free_adsorbate": {"highest_filled": -5.62}, "with_the_adsorbate_on_the_mesh": {"highest_filled": -5.75, "shares_of_those_on_the_adsorbate": [0.0]}}}, "runs_below": "They are those on the slab with its adsorbate, and any that ran out of memory. The references' had like inputs, and are left out with their warnings. The first steps were stopped after six on purpose, which the DFT code can call a failure.", "run_times": ["relaxations with a learned potential, and not DFT (110 atoms): 52 s on one shared H100.", "search for poses with the learned potential PET-MAD-S 1.6.0 and D3 (110 atoms): 2,333 s on 16 vCPUs (AMD EPYC).", "r²SCAN+rVV10 first steps from several poses in the DFT code, 3 runs (110 atoms): 204 to 423 s each on 8 vCPUs (AMD EPYC).", "r²SCAN+rVV10 relaxation, 4 runs (110 atoms): 435 to 544 s each on 8 vCPUs (AMD EPYC).", "r²SCAN+rVV10 single point (110 atoms): 292 s on 8 vCPUs (AMD EPYC).", "rev-vdW-DF2 and RPBE single points (110 atoms): 62 s on 8 vCPUs (AMD EPYC).", "HSE06 single point (110 atoms): 17 s on one H200.", "ωB97M-V single point (110 atoms): 21 s on one H200."]}